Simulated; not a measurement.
{"formula": "Ca4GeN4", "space_group": "P-1", "property": "relaxed structure and formation energy", "method": {"name": "r²SCAN", "program": "dft", "known_error": "On compounds other than oxides and halides in our tests, it missed measured formation enthalpies by 0.06 eV per atom and volumes by 1.6% on average. Its competing phases and elements may have used any of our builds. Put on one zero, their energies agreed within 0.13 meV per atom in nine of ten, but about one magnetic run in fifty ended in another state."}, "notes": ["A learned potential took the relaxation's first steps, and DFT finished it. No distortion of lower symmetry was looked for, except any that an order of spins or orbitals brings, so the crystal may be unstable against one.", "The hull is built from a list of measured and predicted phases of these elements, in the same method. Most of those were relaxed by a learned potential and then loosely by DFT, which in a few left the potential's cell as it was.", "A label such as Ca1 counts that element's sites, in the structure's order.", "The formation energy is relative to fcc Ca, diamond Ge and N₂ molecules.", "The gap in r²SCAN is typically 20 to 30% too narrow, by our tests."], "structure": {"cell": {"a": 5.884, "b": 6.026, "c": 8.759, "alpha": 71.83, "beta": 80.01, "gamma": 68.28}, "sites": [["Ca", "2i", 0.2183, 0.4362, 0.3299], ["Ca", "2i", 0.2328, 0.9558, 0.1095], ["Ca", "2i", 0.2676, 0.7813, 0.5197], ["Ca", "2i", 0.2719, 0.5088, 0.9317], ["Ge", "2i", 0.279, 0.1535, 0.7478], ["N", "2i", 0.0233, 0.2923, 0.8944], ["N", "2i", 0.1008, 0.1718, 0.5815], ["N", "2i", 0.4721, 0.3666, 0.6937], ["N", "2i", 0.4867, 0.8296, 0.855]], "relaxed_in": "r²SCAN", "before_relaxation": {"source": "a calculated one from the Open Quantum Materials Database", "space_group": "P-1", "cell": {"a": 5.899, "b": 5.997, "c": 8.845, "alpha": 71.29, "beta": 79.43, "gamma": 68.17}, "sites": [["Ca", "2i", 0.2234, 0.4276, 0.3265], ["Ca", "2i", 0.2321, 0.9562, 0.1091], ["Ca", "2i", 0.2637, 0.7766, 0.5168], ["Ca", "2i", 0.2715, 0.5126, 0.9299], ["Ge", "2i", 0.2815, 0.1538, 0.7483], ["N", "2i", 0.0219, 0.296, 0.8933], ["N", "2i", 0.106, 0.1665, 0.5832], ["N", "2i", 0.476, 0.3709, 0.6942], ["N", "2i", 0.491, 0.8281, 0.8592]]}}, "values": {"formation_energy_eV_per_atom": -0.976, "energy_above_hull_meV_per_atom": 16, "cohesive_energy_eV_per_atom": 4.46, "band_gap_eV": 1.95, "gap_is_direct": false, "least_direct_gap_eV": 1.98, "density_g_per_cm3": 3.51, "volume_Å3_per_atom": 15.2, "magnetic_order": "none", "dimensions_of_bonding": 3, "is_polar": false, "nearest_neighbours_Å": {"Ge–N": 1.89, "Ca–N": 2.34}, "neighbours": {"Ca1": "5 N at 2.41 to 2.66 Å [distorted CaN₅ trigonal bipyramid]", "Ca2": "6 N (5 at 2.40 to 2.62 and 1 at 3.12 Å) and 2 Ge at 3.02 and 3.10 Å", "Ca3": "4 N at 2.37 to 2.46 Å [CaN₄, with angles of 86 to 135°]", "Ca4": "5 N at 2.34 to 2.55 Å [CaN₅ square pyramid]", "Ge": "4 N (1 at 1.89 and 3 at 1.92 Å) [GeN₄ tetrahedron, angles 102 to 117°]", "N1, N3 and N4": "1 Ge at 1.92 Å and 5 Ca at 2.34 to 2.62 Å", "N2": "1 Ge at 1.89 Å and 5 Ca (4 at 2.37 to 2.66 and 1 at 3.12 Å)"}, "shortest_distances_of_other_pairs_Å": {"Ca–Ca": 3.08}, "lowest_mixture_of_other_formulas": [{"formula": "Ca3GeN3", "space_group": "R-3", "share_of_atoms": 0.622, "formation_energy_eV_per_atom": -0.987, "structure_is_from": "OQMD"}, {"formula": "Ca7GeN6", "space_group": "Pbcn", "share_of_atoms": 0.311, "formation_energy_eV_per_atom": -0.979, "structure_is_from": "the Materials Project"}, {"formula": "CaN2", "space_group": "I4/mmm", "share_of_atoms": 0.067, "formation_energy_eV_per_atom": -0.648, "structure_is_from": "the Materials Project"}], "energy_above_that_mixture_meV_per_atom": -14}, "notes_on_the_results": {"notes": ["Through its 4 to 6 N, each Ca shares a face with 0 to 1 Ca, edges with 4 to 7 Ca and 0 to 3 Ge, and corners with 6 to 9 Ca (Ca–N–Ca 80 to 173°) and 0 to 4 Ge. Through its 4 N, Ge shares edges with 5 Ca, and corners with 10 Ca.", "The crystal lies 16 meV per atom above another structure of this formula, one from the Materials Project in space group P2_1/c. That structure has a formation energy of −0.992 eV per atom and 15.4 Å³ per atom, and is listed with 36 atoms in its primitive cell. On its own mesh of k-points, that structure's gap is 1.8 eV in r²SCAN. The Materials Project or the COD lists a sample in that space group.", "The relaxed crystal is itself among the listed phases, one built by analogy with a form of Ca₄SnN₄.", "No moments survive from a start with parallel spins.", "The band gap is indirect, from the zone-boundary point k = (0.5, 0.5, 0) to Γ. The least direct gap lies at Γ. Here k is in the reciprocal axes of the conventional cell."]}, "run_times": {"relaxation_and_ground_state": ["The learned potential PET-MAD, first guess at the structure, which DFT may not use (18 atoms): 10 s on 4 vCPUs (AMD EPYC).", "r²SCAN single point, 2 runs (18 atoms): 13 s (32 k-points, spin-polarised) and 13 s (168 k-points) on 16 vCPUs (AMD EPYC).", "r²SCAN relaxation (18 atoms, 32 k-points, 6 steps): 13 s on 16 vCPUs (AMD EPYC).", "r²SCAN single point with band energies, 2 runs (18 atoms, 32 k-points): 9 s (bands at 29 k-points) and 15 s (bands at 145 k-points) on 16 vCPUs (AMD EPYC).", "Together these used 17 vCPU-minutes."]}}